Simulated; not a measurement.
{"formula": "Zn2NiIrO6", "space_group": "P2_1/c", "property": "effective masses", "method": {"name": "r²SCAN+U without spin–orbit coupling or phonons, as the bare bands' conductivity masses, averaged over each edge's carriers at 300 K", "program": "The DFT code and BoltzTraP2 26.3.1"}, "notes": ["A carrier's mass is the harmonic mean over directions.", "The distance to the next band is the least at one k-point, among the states within 0.1 eV of the edge.", "Spin–orbit coupling on its heavy atoms can change the masses markedly.", "The moments are held in their order, which a real crystal may have lost at 300 K. Another order, even of nearly the same energy, can halve or double a heavy mass.", "These masses can depend strongly on the U, and with the same U two codes differed by a quarter in one of our tests. Real carriers in such a crystal may hop as small polarons, which are left out.", "The remaining notes are on the crystal's structure and ground state.", "The ground state's band edges weren't searched for again with spin–orbit coupling, so its gap with that may be too wide. The ground state's two gaps alone don't show whether spin–orbit coupling has inverted the bands.", "With spin–orbit coupling a gap in r²SCAN+U is usually too narrow, unless the bands are inverted, so it needn't be nearer the real one than the gap without.", "The magnetic orders were compared without spin–orbit coupling, which is strong on Ir, and can change which is lowest.", "r²SCAN+U can choose the wrong magnetic order, or give one to a crystal that really has none."], "caution": "Some of these results are doubtful; see the notes after them.", "structure": {"cell": {"a": 5.161, "b": 5.151, "c": 9.124, "beta": 123.65}, "sites": [["Zn", "4e", 0.2296, 0.0335, 0.7422], ["Ni", "2a", 0, 0, 0], ["Ir", "2d", 0.5, 0, 0.5], ["O", "4e", 0.1426, 0.0894, 0.2603], ["O", "4e", 0.2351, 0.6685, 0.0574], ["O", "4e", 0.418, 0.1839, 0.076]], "relaxed_in": "r²SCAN+U (U = 2.4 eV on Ni)", "starting_structure": "a calculated one from the Materials Project"}, "values": {"electron_mass_mₑ": 3.6, "electron_masses_by_direction_mₑ": {"at 8° from the normal to the bc plane": 2.5, "along b": 4.2, "at 8° from c": 4.9}, "electron_density_of_states_mass_mₑ": 4.5, "effective_density_of_conduction_states_at_300_K_per_cm3": 2.4e+20, "distance_to_the_next_conduction_band_of_its_spin_eV": 0.03, "hole_mass_mₑ": 4.2, "hole_masses_by_direction_mₑ": {"along b": 2.7, "at 17° from a": 4.5, "at 17° from the normal to the ab plane": 7.6}, "hole_density_of_states_mass_mₑ": 8.6, "effective_density_of_valence_states_at_300_K_per_cm3": 6.4e+20, "distance_to_the_next_valence_band_of_its_spin_eV": 0.02}, "ground_state": {"method": "r²SCAN+U", "program": "dft", "energy_above_hull_meV_per_atom": 74, "magnetic_order": "antiferromagnetic"}, "notes_on_the_results": {"notes": ["The gap of these bands, 0.34 eV, is well under HSE06's, 1.39, but HSE06 can overstate the gaps of such compounds, so either may be the nearer.", "The real crystal may be a metal, without these band edges.", "The magnetic cell is twice as large as the crystal's primitive cell. That folds the bands, so the next band can be the same one, brought from another wavevector.", "The remaining notes are on the crystal's structure and ground state.", "The crystal has moments on Ir, which has no U, and in our tests on such compounds the gap in r²SCAN+U was typically a third of HSE06's."], "on_the_method": {"known_error": "We have no test on magnets or on bands as narrow as its electrons' and holes', whose masses depend strongly on the functional and the U, and whose real carriers often hop as small polarons."}}, "run_times": {"this_property": ["r²SCAN+U single point with band energies, 9 runs (40 atoms, 240 k-points, spin-polarised): from 99 s (bands at 1 k-point) to 5.5 min (bands at 267 k-points) on 16 vCPUs (AMD EPYC), summing to 38 min.", "BoltzTraP2, band interpolation and Boltzmann transport (40 atoms, 18 bands, 575 irreducible k-points): 25 s on 4 vCPUs (AMD EPYC).", "Together these used 10 vCPU-hours."]}}